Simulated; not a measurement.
{"formula": "KNaIn2Br4", "space_group": "P2/m", "property": "orbital make-up of the electronic states", "method": {"name": "r²SCAN+rVV10, with Löwdin's projections of the states", "program": "our DFT code", "known_error": "In our tests on 61 crystals, our DFT code and VASP agreed within 0.05 eV on a centre and 1 point on a share nine times in ten, but another choice of orbitals often changes a share by 10 to 60% of itself, and typically moves a centre by 0.1 eV, or by 0.3 for an early metal's d and 0.7 for a metal's p."}, "notes": ["Our DFT code projects the states on free atoms' orbitals, made orthogonal by Löwdin's method, and our own script averages over energy, so counts and shares are approximate.", "A shell's centre is the mean energy of the middle 80% of its filled states, over all its element's atoms, and its marks are the means around their 10% and 90% points. Its count includes its share of the bonds, so a formally empty shell has one too.", "Energies are from the valence-band top, and states are counted down to −17 eV. A shell may have gaps between its marks, so its centre is a mean and needn't be a level. Weight in a distant band can pull a mark far out, and the centre too.", "The shares of the highest filled and the lowest empty state are means over any states that are degenerate with them. Those within 0.3 eV can differ, since a flatter band nearby can outweigh that state.", "The rest of the states lies in shells that aren't named, such as most elements' outer s, or in no orbital, as between the atoms. Most metals' empty p shells aren't projected on, so their neighbours' counts and shares take in part of that weight.", "These states are calculated without spin–orbit coupling, which would split Br 4p and In 5p.", "The remaining notes are on the crystal's structure and ground state.", "The gap of a halide in r²SCAN+rVV10 is typically 25 to 35% too narrow, by our tests."], "structure": {"cell": {"a": 7.746, "b": 4.46, "c": 8.05, "beta": 108.58}, "sites": [["K", "1a", 0, 0, 0], ["Na", "1e", 0.5, 0.5, 0], ["In", "1f", 0, 0.5, 0.5], ["In", "1g", 0.5, 0, 0.5], ["Br", "2m", 0.2701, 0, 0.7739], ["Br", "2n", 0.2586, 0.5, 0.2333]], "relaxed_in": "r²SCAN+rVV10", "starting_structure": "a calculated one from the Alexandria database"}, "values": {"filled_shells": {"K 3p": {"electrons_per_atom": 6.0, "centre_eV": -12.89, "lower_mark_eV": -13.1, "upper_mark_eV": -12.8}, "In 5s": {"electrons_per_atom": 1.9, "centre_eV": -2.54, "lower_mark_eV": -4.4, "upper_mark_eV": -0.2}, "In 5p": {"electrons_per_atom": 0.8, "centre_eV": null, "lower_mark_eV": null, "upper_mark_eV": -2.2}, "Br 4p": {"electrons_per_atom": 5.5, "centre_eV": -2.39, "lower_mark_eV": -3.6, "upper_mark_eV": -1.3}}, "shares_within_0.3_eV_of_the_valence_band_top_percent": {"Br 4p": 50, "In 5s": 47, "the rest": 3}, "shares_within_0.3_eV_of_the_conduction_band_bottom_percent": {"In 5p": 74, "Br 4p": 12, "In 5s": 1, "the rest": 13}, "shares_of_the_highest_filled_state_percent": {"Br 4p": 56, "In 5s": 42, "the rest": 2}, "shares_of_the_lowest_empty_state_percent": {"In 5p": 76, "Br 4p": 13, "the rest": 11}}, "ground_state": {"method": "r²SCAN+rVV10", "program": "our DFT code", "energy_above_hull_meV_per_atom": 60, "magnetic_order": "none"}, "notes_on_the_results": {"notes": ["Part of In 5p lies far down, among the s bands, which pull its lower mark down to −14.6 eV, and can pull its centre too, which comes out at −4.28 eV, so neither is given as a value.", "The highest energy at which K 3p holds most of the states is −12.78 eV, and the next band begins 8.05 eV above that."]}, "run_times": {"this_property": ["Our DFT code, r²SCAN+rVV10 single point with density of states (8 atoms, 96 k-points, 832-point k-mesh for the density of states): 38 s on 16 vCPUs (Intel Xeon)."]}}